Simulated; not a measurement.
{"formula": "Y2Pt6P", "space_group": "R-3m", "property": "relaxed structure and formation energy", "method": {"name": "r²SCAN", "program": "our DFT code", "known_error": "On alloys and other crystals with few anions or none in our tests, it missed measured formation enthalpies by 0.05 eV per atom and volumes by 1.5% on average. Its competing phases and elements may have used one too. Put on one zero, their energies agreed within 0.13 meV per atom in nine of ten, but about one magnetic run in fifty ended in another state."}, "notes": ["A learned potential took the relaxation's first steps, and DFT finished it. No distortion of lower symmetry was looked for, except any that an order of spins or orbitals brings, so the crystal may be unstable against one.", "The values with spin–orbit coupling rest on a further run, with no atom moved. All the others leave it out. In our tests on six compounds, our DFT code and VASP differed by 0.01 eV per atom on average in the coupling's effect on the formation energy.", "The hull is built from a list of measured and predicted phases of these elements, in the same method. Most of those were relaxed by a learned potential and then loosely by DFT, which in a few left the potential's cell as it was.", "In our tests the cohesive energies of 22 transition metals missed by 0.4 eV per atom on average, and a compound carries its elements' errors in proportion.", "The states at the Fermi level are averaged over about 0.1 eV.", "The formation energy is relative to hcp Y (ferromagnetic in r²SCAN, unlike the real metal; the moments lower that metal by about 40 meV per Y atom), fcc Pt and black P (measured enthalpies usually start from red P or else from white P, which lies higher).", "Our list of phases has no other structure of this formula, so none was compared."], "structure": {"cell": {"a": 5.631, "c": 17.12}, "sites": [["Y", "6c", 0, 0, 0.2793], ["Pt", "18h", 0.1664, 0.8336, 0.5665], ["P", "3a", 0, 0, 0]], "relaxed_in": "r²SCAN", "before_relaxation": {"source": "a guess, made by putting other elements into another crystal's structure, and relaxing or resizing it with learned potentials", "space_group": "R-3m", "cell": {"a": 5.711, "c": 16.842}, "sites": [["Y", "6c", 0, 0, 0.2737], ["Pt", "18h", 0.1641, 0.8359, 0.5685], ["P", "3a", 0, 0, 0]]}}, "values": {"formation_energy_eV_per_atom": -1.104, "energy_above_hull_meV_per_atom": 0, "cohesive_energy_eV_per_atom": 6.18, "band_gap_eV": 0.0, "states_at_fermi_level_per_eV_per_atom": 0.28, "unenhanced_sommerfeld_coefficient_mJ_per_K2_per_mol_of_atoms": 0.66, "density_g_per_cm3": 14.61, "volume_Å3_per_atom": 17.41, "magnetic_order": "none", "formation_energy_with_spin_orbit_eV_per_atom": -1.066, "band_gap_with_spin_orbit_eV": 0.0, "states_at_fermi_level_with_spin_orbit_per_eV_per_atom": 0.26, "dimensions_of_bonding": 3, "is_polar": false, "nearest_neighbours_Å": {"Pt–P": 2.36, "Y–Pt": 2.92}, "neighbours": {"Y": "12 Pt (6 at 2.92, 3 at 3.10 and 3 at 3.47 Å)", "Pt": "1 P at 2.36 Å, 6 Pt (2 at 2.80, 2 at 2.81 and 2 at 2.82 Å) and 4 Y (2 at 2.92, 1 at 3.10 and 1 at 3.47 Å)", "P": "6 Pt at 2.36 Å"}, "shortest_distances_of_other_pairs_Å": {"Y–Y": 3.74}, "lowest_mixture_of_other_formulas": [{"formula": "YPt3P", "space_group": "P4mm", "share_of_atoms": 0.556, "formation_energy_eV_per_atom": -1.109, "structure_is_by_analogy": true}, {"formula": "YPt3", "space_group": "Pm-3m", "share_of_atoms": 0.444, "formation_energy_eV_per_atom": -1.057, "structure_is_from": "the Materials Project"}], "energy_above_that_mixture_meV_per_atom": -18}, "notes_on_the_results": {"notes": ["The relaxed crystal is itself among the listed phases, one built by analogy with a form of Y₂Pt₆B.", "No lower state came from starting with parallel spins."]}, "run_times": {"relaxation_and_ground_state": ["The learned potential PET-MAD, first guess at the structure, which DFT may not use (9 atoms): 13 s on 4 vCPUs (AMD EPYC).", "Our DFT code, r²SCAN single point, 5 runs (9 atoms): from 9 s (200 k-points, light settings) to 19 s (200 k-points, spin-polarised, light settings) on 4 vCPUs (AMD EPYC), summing to 68 s.", "Our DFT code, r²SCAN relaxation, 2 runs (9 atoms): 8 s (245 k-points, 6 steps) and 10 s (675 k-points, 3 steps) on 16 vCPUs (AMD EPYC).", "Our DFT code, r²SCAN single point with band energies (9 atoms, 320 k-points, bands at 165 k-points): 11 s on 16 vCPUs (AMD EPYC).", "Our DFT code, r²SCAN single point with density of states (9 atoms, 100 k-points, 800-point k-mesh for the density of states): 14 s on 4 vCPUs (AMD EPYC).", "Our DFT code, r²SCAN+SOC single point with density of states (9 atoms, 100 k-points, 800-point k-mesh for the density of states): 11 s on 16 vCPUs (AMD EPYC).", "Together these used 17 vCPU-minutes."]}}